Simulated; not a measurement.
{"formula": "TiV2Ga", "space_group": "Cmcm", "property": "plasma frequency and Fermi velocity", "method": {"name": "r²SCAN", "program": "The DFT code and BoltzTraP2 26.3.1", "known_error": "In our tests on 28 metals, its plasma frequencies missed the measured ones by 13% in the median and were mostly too high, most of all in the magnets Fe and FeSn, at 1.7 and 2.6 times the measured."}, "notes": ["BoltzTraP2 interpolated the bands from 10442 irreducible k-points. The sums over the Fermi surface are at 300 K, without spin–orbit coupling, averaged over magnetic domains. The plasma frequency is Drude's, unscreened. All electrons are taken to have one mean free path λ, which isn't calculated. Correlations that make electrons heavier are left out.", "These are the figures of the magnetic order that is given, and can change much with that order."], "caution": "The crystal's structure or ground state is in some doubt; see the notes after the results.", "structure": {"cell": {"a": 3.165, "b": 18.548, "c": 4.027}, "sites": [["Ti", "4c", 0, 0.1948, 0.25], ["V", "4c", 0, 0.5618, 0.25], ["V", "4c", 0, 0.9504, 0.25], ["Ga", "4c", 0, 0.3394, 0.25]], "relaxed_in": "r²SCAN", "starting_structure": "a calculated one from the Alexandria database"}, "values": {"plasma_frequency_eV": 2.68, "rms_fermi_velocity_1e5_m_per_s": 2.03, "resistivity_times_mean_free_path_1e-16_ohm_m2": 15.1, "lowest_plasma_frequency_eV": 1.89, "highest_plasma_frequency_eV": 3.47, "resistivity_times_mean_free_path_along_best_axis_1e-16_ohm_m2": 9.61, "resistivity_times_mean_free_path_along_worst_axis_1e-16_ohm_m2": 27.2}, "ground_state": {"method": "r²SCAN", "program": "dft", "energy_above_hull_meV_per_atom": 53, "magnetic_order": "antiferromagnetic"}, "repeats": [{"of": "a sum over the Fermi surface", "report": ["It gave no result. It was stopped before it finished."], "run_times": {"this_calculation": ["BoltzTraP2, band interpolation and Boltzmann transport, 3 runs (16 atoms): from 7 s (24 bands, 190 irreducible k-points) to 13 s (26 bands, 1,351 irreducible k-points) on 4 vCPUs (Intel Xeon), summing to 27 s."]}}], "notes_on_the_results": {"notes": ["The plasma frequency is 3.47 eV along a, 2.45 along c and 1.89 along b, with a root mean square of 2.68. On their own k-mesh, these sums have 0.99 states per eV and atom at the Fermi level.", "The resistivity times λ is 9.61 × 10⁻¹⁶ Ω m² along a, 17.1 along c and 27.2 along b, with a harmonic mean of 15.1.", "The remaining notes are on the crystal's structure and ground state.", "DFT often gives a metal weak moments that the real one lacks, so this one's may not be real.", "In its magnetic order, a distortion shifts atoms by up to 0.01 Å, which is averaged out in the structure that is given."]}, "run_times": {"this_property": ["r²SCAN single point with band energies, 35 runs (16 atoms, 400 k-points, spin-polarised): from 72 s (bands at 190 k-points) to 2.1 min (bands at 320 k-points) on 16 vCPUs (AMD EPYC), summing to 57 min.", "BoltzTraP2, band interpolation and Boltzmann transport, 3 runs (16 atoms): from 6 s (24 bands, 190 irreducible k-points) to 13 s (26 bands, 1,351 irreducible k-points) on 4 vCPUs (AMD EPYC), summing to 27 s.", "BoltzTraP2, band interpolation and Boltzmann transport, 2 runs (16 atoms, 26 bands): 43 s (3,676 irreducible k-points) and 7.0 min (10,442 irreducible k-points) on 32 vCPUs.", "Together these used 19 vCPU-hours."]}}